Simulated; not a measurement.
{"formula": "Ca2InGa2", "space_group": "C2/m", "property": "relaxed structure and formation energy", "method": {"name": "r²SCAN", "program": "dft", "known_error": "On alloys and other crystals with few anions or none in our tests, it missed measured formation enthalpies by 0.05 eV per atom and volumes by 1.5% on average. Its competing phases and elements may have used any of our builds. Put on one zero, their energies agreed within 0.13 meV per atom in nine of ten, but about one magnetic run in fifty ended in another state."}, "notes": ["A learned potential took the relaxation's first steps, and DFT finished it. No distortion of lower symmetry was looked for, except any that an order of spins or orbitals brings, so the crystal may be unstable against one.", "The hull is built from a list of measured and predicted phases of these elements, in the same method. Most of those were relaxed by a learned potential and then loosely by DFT, which in a few left the potential's cell as it was.", "The states at the Fermi level are averaged over about 0.1 eV.", "A label such as Ca1 counts that element's sites, in the structure's order.", "The formation energy is relative to fcc Ca, tetragonal In and α-Ga.", "Our list of phases has no other structure of this formula, so none was compared."], "values": {"formation_energy_eV_per_atom": -0.548, "energy_above_hull_meV_per_atom": 47, "cohesive_energy_eV_per_atom": 3.0, "band_gap_eV": 0.0, "states_at_fermi_level_per_eV_per_atom": 0.36, "unenhanced_sommerfeld_coefficient_mJ_per_K2_per_mol_of_atoms": 0.85, "density_g_per_cm3": 4.46, "volume_Å3_per_atom": 24.92, "magnetic_order": "none", "dimensions_of_bonding": 3, "is_polar": false, "nearest_neighbours_Å": {"Ga–Ga": 2.57, "In–Ga": 2.75, "Ca–Ga": 3.12}, "neighbours": {"Ca1": "7 Ga (4 at 3.22, 2 at 3.33 and 1 at 3.71 Å), 4 In (2 at 3.26, 1 at 3.32 and 1 at 3.52 Å) and 4 Ca (1 at 3.85, 1 at 3.94 and 2 at 3.96 Å)", "Ca2": "6 Ga at 3.12 to 3.35 Å, 2 In at 3.42 Å and 6 Ca at 3.69 to 3.96 Å", "In": "4 Ga (2 at 2.75, 1 at 2.79 and 1 at 2.90 Å) and 6 Ca at 3.26 to 3.52 Å", "Ga1": "1 Ga at 2.57 Å, 3 In (2 at 2.75 and 1 at 2.90 Å) and 5 Ca (2 at 3.22, 2 at 3.33 and 1 at 3.35 Å)", "Ga2": "1 Ga at 2.60 Å, 1 In at 2.79 Å and 7 Ca at 3.12 to 3.29 Å"}, "shortest_distances_of_other_pairs_Å": {"In–In": 3.85}, "lowest_mixture_of_other_formulas": [{"formula": "CaGa2", "space_group": "P6_3/mmc", "share_of_atoms": 0.6, "formation_energy_eV_per_atom": -0.601, "structure_is_from": "the Materials Project"}, {"formula": "CaIn", "space_group": "I4/mmm", "share_of_atoms": 0.4, "formation_energy_eV_per_atom": -0.586, "structure_is_from": "the Materials Project"}], "energy_above_that_mixture_meV_per_atom": 47}, "structure": {"cell": {"a": 11.245, "b": 4.56, "c": 11.005, "beta": 117.96}, "sites": [["Ca", "4i", 0.0018, 0, 0.3221], ["Ca", "4i", 0.1852, 0, 0.1017], ["In", "4i", 0.2809, 0, 0.6529], ["Ga", "4i", 0.3708, 0, 0.4449], ["Ga", "4i", 0.4749, 0, 0.104]], "relaxed_in": "r²SCAN", "before_relaxation": {"source": "a calculated one from the Alexandria database", "space_group": "C2/m", "cell": {"a": 11.353, "b": 4.6, "c": 11.038, "beta": 117.91}, "sites": [["Ca", "4i", 0.0005, 0, 0.3217], ["Ca", "4i", 0.1853, 0, 0.1015], ["In", "4i", 0.2815, 0, 0.6532], ["Ga", "4i", 0.3701, 0, 0.4427], ["Ga", "4i", 0.4723, 0, 0.1041]]}}, "notes_on_the_results": {"notes": ["No moments survive from a start with parallel spins."]}, "run_times": {"relaxation_and_ground_state": ["The learned potential PET-MAD, first guess at the structure, which DFT may not use (10 atoms): 17 s on 4 vCPUs (AMD EPYC).", "r²SCAN single point, 2 runs (10 atoms): 13 s (128 k-points, light settings) and 22 s (40 k-points, spin-polarised) on 4 vCPUs (AMD EPYC).", "r²SCAN single point, 2 runs (10 atoms): 7 s (128 k-points, spin-polarised, light settings) and 8 s (450 k-points) on 16 vCPUs (AMD EPYC).", "r²SCAN relaxation (10 atoms, 192 k-points, 5 steps): 13 s on 16 vCPUs (AMD EPYC).", "r²SCAN single point with band energies (10 atoms, 200 k-points, bands at 278 k-points): 13 s on 16 vCPUs (AMD EPYC).", "Together these used 14 vCPU-minutes."]}}